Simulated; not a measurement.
{"formula": "Ba2CaAl2As4", "space_group": "C2/m", "property": "point defect", "of": {"defect": "Cr on Al's site"}, "method": {"name": "HSE06 supercell at one k-point, with the atoms held where r²SCAN+rVV10 left them after a search in PBEsol, and corrected for its size", "program": "VASP 6.6.1, with our DFT code for the band gap and the permittivities, our DFT code for the step to the valence-band top, and pydefect 0.10.1 for the correction", "known_error": "Twelve levels of V to Ni in five semiconductors, none an oxide or halide, lay 0.2 eV too near the valence band on average and up to 0.75. Any check of this hybrid's levels against measurement, here or in the notes, used r²SCAN's step from the supercell's highest filled level to the valence-band top. None was repeated with the hybrid's own step, which is used here. That step is calculated in our DFT code, and is taken to be the same in VASP."}, "notes": ["Charges from +3 to −3 were calculated, in a supercell of 54 atoms whose images lie 11.0 Å apart. There, at one mean-value k-point, away from Γ, VASP relaxed 39 defect structures with PBEsol, and then, with r²SCAN+rVV10, the best at each charge that the defect held. A relaxation stops, often at its first step in the second functional, once it is predicted to gain under 4 meV more in the first or 8 meV in the second, and that gain is counted. One that runs out of steps may have up to 50 meV left. The size correction (after Kumagai and Oba) uses a static permittivity of 15.1 to 17.9 by axis.", "Where Cr has a partly filled d or f shell, its levels are less sure, since its structures and spins come from semilocal functionals, and a hybrid too can misplace such a shell.", "Only the nearest neighbours are listed, so longer bonds may be left out."], "caution": "The crystal's structure or ground state is in some doubt; see the notes after the results.", "structure": {"cell": {"a": 15.914, "b": 4.129, "c": 7.767, "beta": 109.65}, "sites": [["Ba", "4i", 0.1235, 0, 0.5445], ["Ca", "2a", 0, 0, 0], ["Al", "4i", 0.3296, 0, 0.0231], ["As", "4i", 0.2106, 0, 0.181], ["As", "4i", 0.475, 0, 0.2502]], "relaxed_in": "r²SCAN+rVV10", "starting_structure": "a calculated one from the Alexandria database"}, "values": {"host_band_gap_eV": 0.84, "stable_charges": [0, -1], "transition_levels": [{"charges": "0/-1", "above_valence_band_eV": 0.31, "below_conduction_band_eV": 0.53}]}, "ground_state": {"method": "r²SCAN+rVV10", "program": "our DFT code", "energy_above_hull_meV_per_atom": 5, "magnetic_order": "none"}, "notes_on_the_results": {"notes": ["VASP then ran HSE06 on five of the defect's structures and on the perfect cell, with the atoms held. Those are the states that were stable in r²SCAN or might become so, with any other spin that lay lowest in PBEsol but that neither of the two could hold, and the hybrid hasn't tested any other charge. The valence-band top is the perfect cell's highest level, moved by HSE06's own step from its k-point to the true top, and the gap of 0.8 eV is HSE06's by our DFT code. The step from the perfect cell's highest filled level to the valence-band top is 0.07 eV, by two HSE06 runs in our DFT code on r²SCAN+rVV10's structures: the perfect supercell at its one k-point, and the crystal's own cell on a k-mesh. Having only one k-point shifts that level, usually downwards through the exact exchange, and counting the step from it cancels that error.", "As the Fermi level rises through the gap, the defect's charge goes from 0 to −1. (0/−1) lies 0.31 eV above the valence-band top and 0.53 eV below the conduction-band bottom. No positive state was found to be stable in the gap (though the crossing (+1/0) lies only 0.12 eV inside the valence band).", "Counting from the valence-band top, the study from r²SCAN+rVV10's energies, in the same gap, has (+1/0) at 0.11 eV; (0/−1) at 0.47 eV.", "At a charge of 0, with three unpaired electrons and 85% of the atoms' spin on one Cr, it has 4 As at 2.41 to 2.58 Å, where Al had 4 As at 2.39 to 2.58 Å. At a charge of −1, with four unpaired electrons and 91% of the atoms' spin on one Cr, it has 4 As at 2.47 to 2.66 Å, where Al had 4 As at 2.39 to 2.58 Å.", "In HSE06 some of the charge is in a band at a charge of +3, so that state is left out.", "The remaining notes are on the crystal's structure and ground state.", "At its size, the gap in r²SCAN+rVV10 is typically 20 to 40% too narrow, by our tests, and can be under half the real one."]}, "run_times": {"this_property": ["Our DFT code, r²SCAN single point, 2 runs (9 atoms): 9 s (48 k-points) and 16 s (160 k-points) on 4 vCPUs (AMD EPYC).", "Our DFT code, r²SCAN single point with band energies (9 atoms, 96 k-points, bands at 178 k-points): 15 s on 16 vCPUs (AMD EPYC).", "Our DFT code, r²SCAN single point with band energies, 2 runs (9 atoms, 96 k-points): 19 s (bands at 32 k-points) and 19 s (bands at 26 k-points) on 4 vCPUs (AMD EPYC).", "Our DFT code, HSE06 single point with band energies (9 atoms, 80 k-points, bands at 2 k-points): 2.4 min on 16 vCPUs (AMD EPYC).", "Our DFT code, r²SCAN single point with band energies (9 atoms, 80 k-points, bands at 4 k-points): 10 s on 4 vCPUs (AMD EPYC).", "Our DFT code, r²SCAN DFPT Γ-point phonons, permittivity and Born charges with their ground state (9 atoms, 160 k-points, further k-points of its own for the field's response): 95 s on 16 vCPUs (AMD EPYC).", "pydefect, finite-size charge corrections, 45 runs: 2 to 3 s each on 4 vCPUs (Intel Xeon), summing to 92 s.", "Our DFT code, HSE06 single point of the perfect supercell for the step to the valence-band top (54 atoms, 1 k-point): 28 s on 16 vCPUs (Intel Xeon).", "Our DFT code, HSE06 single point with band edges for the step to the valence-band top (9 atoms, 112 k-points): 27 s on 16 vCPUs (Intel Xeon).", "Its runs, timed or not, include those on the perfect crystal, and the semilocal search for the defect's structures."]}}